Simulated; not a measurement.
{"formula": "VCl2", "space_group": "P-3m1", "property": "relaxed structure and ground state", "method": {"name": "LAK", "program": "VASP 6.6.1", "in_general": "The crystal is relaxed with density functional theory in VASP, a plane-wave PAW code, using LAK, a meta-GGA functional, with spin. DFT starts from a learned potential's guess (PET-MAD or PET-OMat) where that lies near the starting structure, and from the starting structure too where the guess goes far. A few collinear magnetic orders are tried wherever a moment survives, and the relaxation keeps the starting symmetry unless such an order lowers it. All this is at 0 K, for perfectly ordered crystals, without zero-point energy, spin–orbit coupling, a Hubbard U or long-range dispersion forces. VASP gives the energies, forces and stresses, and our own optimiser moves the atoms and the cell, with the stress corrected for the finite cutoff."}, "structure": {"cell": {"a": 3.662, "c": 5.792}, "sites": [["V", "1a", 0, 0, 0], ["Cl", "2d", "1/3", "2/3", 0.2374]], "relaxed_in": "LAK", "starting_structure": "a calculated one from the Materials Project", "before_relaxation": {"space_group": "P-3m1", "cell": {"a": 3.639, "c": 6.091}, "sites": [["V", "1a", 0, 0, 0], ["Cl", "2d", "1/3", "2/3", 0.2217]]}}, "values": {"volume_Å3_per_atom": 22.43, "density_g_per_cm3": 3.01, "formation_energy_eV_per_atom": -1.891, "band_gap_eV": 2.78, "least_direct_gap_eV": 2.8, "magnetic_order": "antiferromagnetic", "net_spin_moment_μB_per_formula_unit": 0.0, "largest_atomic_spin_moment_μB": 2.5}, "measured": ["Measured at an unlisted temperature: a = 3.600 Å and c = 5.830 Å (Acta Chemica Scandinavica 13, 2146, 1959; COD 1528165). The relaxed volume is 2.8% larger. Only the cell is compared, since that entry's coordinates are uncertain."], "notes_on_the_results": {"notes": ["Relaxed VCl₂: space group P-3m1, 3 atoms in the primitive cell, 22.43 Å³ per atom, 3.01 g/cm³", "Neighbours: V has 6 Cl at 2.52 Å [VCl₆ octahedron, angles 87 to 93°]. Cl has 3 V at 2.52 Å. The shortest V–V distance is 3.66 Å.", "The strongest bonds, judged by their lengths, form layers, and the shortest contact between those is Cl–Cl at 3.70 Å.", "Formation energy: −1.891 eV per atom, from bcc V (space group Im-3m, antiferromagnetic in LAK, unlike the real metal) and Cl₂ molecules.", "Magnetism: antiferromagnetic, with no net moment. Spins are opposed in 2/3 of the V–V pairs at 3.66 Å. The spins form alternating (011) layers, 2.8 Å apart. The moments within atomic spheres, whose radii are about 0.4 of each atom's shortest bond and so grow with it, are V ±2.50 μB.", "This is the lowest state found from nine collinear starts. On the structure relaxed from parallel spins, rougher runs with fewer k-points give the states these energies in meV per V, by the share of V–V pairs that are opposed: this order (2/3 at 3.70 Å, all at 5.72 Å and 2/3 at 6.41 Å), −15.7; 2/3 at 3.70 Å, half at 5.72 Å and 2/3 at 6.41 Å, −15.2; 2/3 at 3.70 Å, none at 5.72 Å and 1/3 at 6.41 Å, −13.7; 2/3 at 3.70 Å, none at 5.72 Å and 2/3 at 6.41 Å, −13.4; parallel, 0. With each relaxed and with the full k-points, this state lies 19.2 meV per V below parallel spins. The list leaves out further states, from −13.2 up.", "This order strains the crystal by up to 0.9%, which is averaged out in the structure above.", "Band gap (LAK): 2.78 eV, indirect. The least direct gap is 2.80 eV. That is in the zone of the magnetic cell, which is twice as large as the crystal's primitive cell and folds its bands."]}, "run_times": {"this_calculation": ["VASP, LAK single point, 13 runs (light settings): from 26 s (3 atoms, 75 k-points, spin-polarised) to 7.0 min (12 atoms, 36 k-points, spin-polarised) on 4 vCPUs (Intel Xeon), summing to 27 min.", "VASP, LAK single point (12 atoms, 48 k-points, spin-polarised, light settings): 3.2 min on 16 vCPUs (AMD EPYC).", "The learned potential PET-OMat, finite-difference Hessian to precondition DFT's relaxation, 5 runs: from 8 s (3 atoms) to 10 s (6 atoms) on 4 vCPUs (AMD EPYC), summing to 45 s.", "VASP, LAK relaxation, 2 runs (3 atoms, spin-polarised): 2.9 min (100 k-points, 3 steps) and 3.4 min (75 k-points, 7 steps) on 4 vCPUs (Intel Xeon).", "VASP, LAK relaxation, 4 runs (spin-polarised): from 2.3 min (3 atoms, 384 k-points, 3 steps) to 6.4 min (6 atoms, 256 k-points, 3 steps) on 16 vCPUs, summing to 16 min.", "VASP, LAK single point with band energies (6 atoms, 256 k-points, bands at 147 k-points, spin-polarised): 7.6 min on 16 vCPUs (Intel Xeon).", "Together these used 9.3 vCPU-hours."]}}